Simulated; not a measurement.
{"material": "amorphous SiO₂/largely crystalline HfO₂ with an oxide layer of 50% Cs and 50% Tl", "family": "dipole layers between amorphous silica and largely crystalline hafnia", "design": {"dopant": "Tl", "codopant": "Cs", "share": 50}, "added_cations_1e14_per_cm2": {"Cs": 3.63, "Tl": 3.63}, "method": "Learned potentials made this structure. NEP89 quenched the two films, and PET-MAD relaxed them, and then, with every mass set to 25 u, melted the middle of the stack at 5000 K, held it at 3200 K for 4.5 ps, cooled it to 1400 K in 9 ps and then to 100 K, and relaxed it. r²SCAN at 500 eV (PAW, Γ point, dipole correction) then relaxed it for up to 12 steps, towards 0.12 eV/Å. Atoms tagged 0 stayed where the potentials put them, and those tagged 2 moved as one body. The undoped stacks' and crystalline oxides' values were calculated beforehand in the DFT code, with the same PAW files. A threshold shift is the vacuum step of a blank, which is the same stack with a layer of HfO₂, less this stack's.", "check_against_measurements": "This method missed its check: for six elements, differences between mean shifts were 0.32 V off, where 0.25 was allowed and predicting no change gives 0.44. That supports a large change's direction, and not its size. The other quantities are unchecked. No measured shift was compared for Cs. No measured shift was compared for Tl.", "limits": "There is no silicon channel, gate metal or fixed charge, and the layer was put at the interface by hand. The potentials have no explicit long-range electrostatics. PET-MAD's energies favour large dipoles more than r²SCAN's do, so it probably exaggerates differences between layers. The slab's free faces can set its gap. The melt's height is fixed by an assumed volume for each oxide, which the added thickness mostly repeats.", "note": "This is one small glass. Its step scatters from glass to glass by 0.6 to 1.2 V, depending on the layer, so only the mean of many is a prediction. A state's shares are as the DFT code divides it among the atoms, and another division would give other shares.", "zero_of_the_shifts": "The blank only adds HfO₂ to HfO₂, which should shift nothing, yet its vacuum step lies 0.26 ± 0.05 V from that of the stack with no layer, for an unknown cause. So the zero of these shifts is unsure by about that much, and those from the blank were mostly more negative than the measured ones.", "threshold_shift_of_all_cells_V": {"mean": -1.722, "standard_error": 0.103, "cells": 122, "mean_from_the_stack_with_no_layer": -1.457}, "r2SCAN": {"vacuum_step_hafnia_less_silica_eV": -0.617, "slab_gap_eV": 3.426, "highest_filled_state_shares": {"Si": 0.03, "O": 0.64, "Hf": 0.01, "Cs": 0.01, "Tl": 0.32}, "lowest_empty_state_shares": {"Si": 0.0, "O": 0.39, "Hf": 0.59, "Cs": 0.0, "Tl": 0.01}, "threshold_shift_V": -1.784, "largest_force_left_eV_per_angstrom": 0.101, "dopants": {"Cs": {"effective_coordination_number": 4.65, "oxygen_bond_angstrom": 3.096, "share_of_its_oxygens_on_Si": 0.47, "share_of_its_oxygens_on_Hf": 0.68}, "Tl": {"effective_coordination_number": 3.77, "oxygen_bond_angstrom": 2.58, "share_of_its_oxygens_on_Si": 0.8, "share_of_its_oxygens_on_Hf": 0.2}}, "Si_O_Si_bridges": 44, "oxygens_on_one_Si": 8, "O_O_bonds": 0}, "structure_from_the_learned_potentials": {"cell_angstrom": [10.5, 10.5, 30.0], "elements": "Si O O O O O Si Si Si O O Si O O O O Si O Si O O Si Si O O O Si O O Si O O Si Si O Si O Si O O Si Si Si O O O O O Si O O O O O O O O O Si O O O Si O Si O Si O O O Si O Hf Hf Hf O O O O O O O O O O O O Hf Hf Hf O O Hf Hf Hf O Hf Hf O Hf Hf O O O O O Hf O O O Hf Hf O Hf O O O Hf O Hf O O O O O O O O Hf O O O O O O Hf Hf Hf O Hf O O O O Cs O Tl O Cs Cs Tl Tl Tl O O Cs", "tags": "111000101110100101011000000101000111100011001001010100101011011010010101222211222112211111121122212121211122111121112212211112222212212122211122111111111111", "positions_angstrom": [[9.063, 5.464, 11.423], [8.956, 5.026, 9.878], [2.195, 9.613, 11.212], [1.648, 9.165, 5.701], [3.771, 7.743, 5.323], [7.476, 1.032, 5.964], [3.892, 3.161, 12.657], [8.667, 5.42, 8.377], [6.263, 4.979, 12.038], [3.674, 2.293, 13.953], [6.219, 4.128, 10.645], [5.131, 8.196, 6.11], [0.869, 0.653, 12.92], [7.151, 5.95, 8.257], [3.136, 3.356, 7.266], [5.902, 6.554, 11.992], [9.757, 3.975, 6.355], [7.882, 4.887, 12.406], [4.71, 3.02, 7.238], [4.472, 2.323, 11.363], [1.713, 4.23, 9.558], [0.182, 9.459, 6.317], [2.316, 7.725, 6.019], [6.136, 0.165, 7.986], [9.752, 8.157, 5.98], [8.655, 4.036, 7.543], [6.038, 0.501, 6.426], [4.53, 8.765, 12.298], [9.465, 2.635, 5.549], [1.57, 4.772, 11.143], [4.958, 1.707, 6.3], [1.26, 6.576, 5.6], [10.224, 6.617, 6.164], [3.757, 9.112, 10.911], [0.944, 5.732, 14.77], [5.63, 2.655, 10.283], [7.23, 8.788, 12.597], [5.891, 5.716, 7.268], [1.317, 1.88, 8.568], [0.708, 3.971, 7.072], [6.328, 10.441, 9.605], [0.954, 6.396, 16.216], [0.189, 0.71, 8.726], [9.818, 6.382, 7.736], [9.8, 9.295, 11.844], [0.458, 9.828, 7.893], [9.933, 0.17, 5.601], [6.678, 1.396, 10.286], [9.016, 1.282, 6.317], [2.486, 3.845, 12.141], [6.062, 6.858, 6.094], [0.092, 0.489, 10.282], [9.345, 1.273, 7.938], [4.539, 5.926, 8.16], [3.625, 7.807, 9.944], [2.402, 7.455, 7.629], [8.782, 7.088, 11.297], [9.585, 5.311, 5.426], [0.646, 10.282, 11.64], [2.032, 6.271, 11.271], [4.741, 8.423, 7.681], [4.817, 10.081, 10.137], [5.828, 7.921, 12.925], [5.104, 2.772, 8.782], [8.343, 8.673, 11.415], [5.697, 9.625, 5.604], [1.774, 3.389, 8.137], [0.0, 4.776, 11.781], [5.662, 4.224, 6.668], [2.319, 6.044, 17.094], [3.788, 7.325, 8.436], [7.541, 9.39, 10.114], [4.397, 4.476, 24.237], [7.897, 9.728, 24.255], [6.146, 1.811, 23.14], [7.897, 0.696, 22.863], [2.581, 7.611, 20.94], [10.109, 5.993, 17.061], [6.148, 8.434, 24.625], [4.398, 3.223, 22.652], [7.9, 8.478, 22.67], [1.014, 7.837, 18.81], [4.009, 10.296, 19.71], [6.144, 5.623, 24.67], [6.143, 0.377, 24.676], [6.192, 4.457, 20.305], [1.205, 10.297, 19.584], [2.525, 6.326, 19.058], [2.673, 1.203, 19.069], [4.582, 8.478, 20.473], [6.134, 7.28, 21.092], [4.397, 0.695, 22.855], [9.415, 5.704, 18.934], [0.752, 3.523, 20.56], [4.396, 9.73, 24.252], [0.896, 0.697, 22.856], [0.896, 4.477, 24.243], [7.822, 3.311, 20.37], [4.399, 8.475, 22.669], [5.934, 0.737, 19.02], [7.895, 4.475, 24.241], [6.122, 1.945, 21.004], [2.646, 0.38, 24.673], [7.853, 1.582, 19.045], [3.247, 4.758, 20.044], [8.075, 7.207, 18.831], [2.648, 7.066, 23.15], [9.643, 3.184, 24.616], [9.729, 2.013, 20.989], [9.352, 9.704, 20.324], [4.571, 3.418, 20.586], [0.669, 8.627, 20.625], [9.65, 8.436, 24.626], [7.856, 8.228, 20.479], [8.256, 4.196, 18.558], [0.855, 5.182, 19.421], [7.897, 5.951, 22.857], [9.646, 1.814, 23.144], [9.442, 4.502, 20.767], [9.648, 7.067, 23.151], [2.648, 5.624, 24.67], [2.42, 0.352, 17.246], [0.96, 8.066, 16.035], [9.708, 7.24, 20.993], [2.594, 2.2, 20.96], [2.648, 3.184, 24.608], [0.892, 3.224, 22.659], [9.648, 0.379, 24.677], [2.647, 1.813, 23.139], [7.896, 3.224, 22.655], [4.264, 7.39, 18.883], [9.646, 5.624, 24.671], [0.898, 5.948, 22.856], [6.405, 9.544, 20.004], [0.897, 8.474, 22.669], [9.736, 0.869, 19.236], [0.897, 9.731, 24.251], [6.147, 7.066, 23.149], [6.145, 3.182, 24.61], [1.084, 9.416, 17.465], [4.445, 2.281, 18.849], [0.809, 2.293, 18.925], [4.398, 5.949, 22.852], [2.647, 8.436, 24.623], [8.302, 8.231, 15.888], [9.924, 10.407, 17.444], [0.69, 7.633, 9.797], [5.148, 4.251, 12.988], [5.792, 5.222, 17.32], [6.36, 1.092, 14.578], [2.814, 6.613, 13.644], [2.782, 0.074, 14.205], [4.442, 8.79, 16.543], [5.955, 0.1, 17.232], [5.745, 7.764, 14.482], [0.444, 3.002, 14.679]]}, "structure_after_r2SCAN": {"cell_angstrom": [10.5, 10.5, 30.0], "elements": "Si O O O O O Si Si Si O O Si O O O O Si O Si O O Si Si O O O Si O O Si O O Si Si O Si O Si O O Si Si Si O O O O O Si O O O O O O O O O Si O O O Si O Si O Si O O O Si O Hf Hf Hf O O O O O O O O O O O O Hf Hf Hf O O Hf Hf Hf O Hf Hf O Hf Hf O O O O O Hf O O O Hf Hf O Hf O O O Hf O Hf O O O O O O O O Hf O O O O O O Hf Hf Hf O Hf O O O O Cs O Tl O Cs Cs Tl Tl Tl O O Cs", "tags": "111000101110100101011000000101000111100011001001010100101011011010010101222211222112211111121122212121211122111121112212211112222212212122211122111111111111", "positions_angstrom": [[9.081, 5.45, 11.427], [8.954, 5.033, 9.876], [2.179, 9.611, 11.21], [1.648, 9.165, 5.701], [3.771, 7.743, 5.323], [7.476, 1.032, 5.964], [3.916, 3.158, 12.643], [8.667, 5.42, 8.377], [6.279, 4.961, 11.99], [3.722, 2.294, 13.945], [6.268, 4.081, 10.621], [5.131, 8.196, 6.11], [0.855, 0.638, 12.941], [7.151, 5.95, 8.257], [3.136, 3.356, 7.266], [5.898, 6.523, 11.837], [9.757, 3.975, 6.355], [7.885, 4.885, 12.399], [4.71, 3.02, 7.238], [4.485, 2.311, 11.352], [1.729, 4.231, 9.548], [0.182, 9.459, 6.317], [2.316, 7.725, 6.019], [6.136, 0.165, 7.986], [9.752, 8.157, 5.98], [8.655, 4.036, 7.543], [6.038, 0.501, 6.426], [4.493, 8.697, 12.284], [9.465, 2.635, 5.549], [1.585, 4.756, 11.142], [4.958, 1.707, 6.3], [1.26, 6.576, 5.6], [10.224, 6.617, 6.164], [3.735, 9.1, 10.912], [0.69, 5.58, 14.66], [5.644, 2.627, 10.273], [7.181, 8.727, 12.578], [5.891, 5.716, 7.268], [1.317, 1.88, 8.568], [0.708, 3.971, 7.072], [6.32, 10.415, 9.603], [0.652, 6.244, 16.103], [0.189, 0.71, 8.726], [9.818, 6.382, 7.736], [9.759, 9.312, 11.846], [0.458, 9.828, 7.893], [9.933, 0.17, 5.601], [6.684, 1.366, 10.277], [9.016, 1.282, 6.317], [2.518, 3.841, 12.128], [6.062, 6.858, 6.094], [0.094, 0.488, 10.284], [9.345, 1.273, 7.938], [4.539, 5.926, 8.16], [3.599, 7.807, 9.933], [2.402, 7.455, 7.629], [8.806, 7.077, 11.312], [9.585, 5.311, 5.426], [0.622, 10.284, 11.654], [2.038, 6.261, 11.258], [4.741, 8.423, 7.681], [4.808, 10.064, 10.144], [5.789, 7.828, 12.855], [5.104, 2.772, 8.782], [8.32, 8.651, 11.418], [5.697, 9.625, 5.604], [1.774, 3.389, 8.137], [0.015, 4.755, 11.749], [5.662, 4.224, 6.668], [2.003, 5.866, 16.989], [3.788, 7.325, 8.436], [7.524, 9.354, 10.1], [4.052, 4.316, 24.114], [7.552, 9.569, 24.132], [5.802, 1.652, 23.017], [7.552, 0.537, 22.74], [2.238, 7.442, 20.816], [9.809, 5.826, 16.942], [5.803, 8.274, 24.501], [4.053, 3.063, 22.529], [7.555, 8.318, 22.547], [0.647, 7.658, 18.689], [3.683, 10.156, 19.626], [5.8, 5.463, 24.547], [5.798, 0.218, 24.553], [5.872, 4.287, 20.182], [0.879, 10.121, 19.458], [2.201, 6.173, 18.947], [2.354, 1.039, 18.959], [4.246, 8.324, 20.355], [5.791, 7.122, 20.966], [4.052, 0.536, 22.732], [9.114, 5.547, 18.825], [0.414, 3.336, 20.442], [4.051, 9.57, 24.129], [0.551, 0.537, 22.733], [0.552, 4.318, 24.12], [7.5, 3.156, 20.243], [4.054, 8.316, 22.546], [5.608, 0.59, 18.923], [7.55, 4.316, 24.118], [5.786, 1.778, 20.878], [2.302, 0.22, 24.55], [7.531, 1.418, 18.942], [2.991, 4.634, 19.896], [7.754, 7.036, 18.706], [2.303, 6.906, 23.026], [9.298, 3.024, 24.493], [9.4, 1.843, 20.864], [9.012, 9.528, 20.185], [4.246, 3.258, 20.466], [0.322, 8.454, 20.502], [9.305, 8.276, 24.503], [7.51, 8.056, 20.352], [7.953, 4.039, 18.426], [0.555, 5.004, 19.334], [7.552, 5.792, 22.734], [9.301, 1.655, 23.021], [9.11, 4.339, 20.648], [9.303, 6.907, 23.028], [2.304, 5.465, 24.547], [2.119, 0.181, 17.125], [0.674, 7.916, 15.931], [9.364, 7.068, 20.865], [2.249, 2.053, 20.832], [2.303, 3.024, 24.485], [0.547, 3.064, 22.535], [9.303, 0.219, 24.554], [2.302, 1.653, 23.016], [7.551, 3.064, 22.532], [3.91, 7.28, 18.746], [9.302, 5.464, 24.547], [0.553, 5.789, 22.733], [6.07, 9.357, 19.834], [0.552, 8.315, 22.546], [9.404, 0.698, 19.118], [0.552, 9.571, 24.128], [5.802, 6.907, 23.026], [5.8, 3.022, 24.486], [0.769, 9.263, 17.362], [4.107, 2.122, 18.729], [0.479, 2.12, 18.791], [4.053, 5.789, 22.729], [2.302, 8.277, 24.5], [8.055, 8.102, 15.832], [9.618, 10.264, 17.316], [0.696, 7.613, 9.844], [5.173, 4.247, 12.957], [5.494, 5.131, 17.218], [6.472, 1.343, 14.73], [2.618, 6.616, 13.708], [2.854, 0.055, 14.132], [4.249, 8.662, 16.407], [5.654, 0.018, 17.111], [5.674, 7.506, 14.382], [0.66, 2.81, 15.102]]}, "run_times": ["melt and quench of 2 cells with the learned potential PET-MAD, 64 runs (156 atoms): 1,880 to 4,487 s each on 4 vCPUs (AMD EPYC, Intel Xeon).", "r²SCAN relaxation, 124 runs (156 atoms): 123 to 1,184 s each on 16 vCPUs (AMD EPYC, Intel Xeon).", "HSE06 single point, 4 runs (156 atoms): 455 to 1,571 s each on 16 vCPUs (AMD EPYC, Intel Xeon)."]}